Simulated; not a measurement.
{"series": "Responses to fields and strains: ZrO2 with 2n Y on cation sites and n anion vacancies, in a cell of 32 formula units, as a (111) film at -2% strain", "what_changes": "the number n", "about": "These values are gathered from the members' own records, and the series may have further members that aren't given here. A pair of members is compared in the methods that have both. The methods disagree on it if two put it in opposite orders, each by more than any stated margin, and it's otherwise too close to tell if one is within that margin. Signs are counted likewise. A percentage is null where the mean size is within the margin. Agreement between methods doesn't show that they're right.", "quantities": [{"quantity": "the polar phase's static permittivity normal to the film", "methods_and_checks": ["DFT, for one domain at 0 K, from structures that the learned potential PET-MAD proposed. Each functional has its own relaxations. Against measurements, the static permittivity of stress-free cells in r²SCAN+rVV10 had errors of −31 to +145% (8 values) in HfO2 and its alloys and −11 to +27% (6 values) in ZrO2 and its alloys."], "members": [{"member": "n = 0 (Zr32O64)", "r²SCAN+rVV10": 25.0, "r²SCAN": 25.9, "PBEsol": 26.3, "LDA": 24.5}, {"member": "n = 1 (Zr30Y2O63)", "r²SCAN+rVV10": 24.9, "r²SCAN": 25.7, "PBEsol": 26.2, "LDA": 24.8}, {"member": "n = 2 (Zr28Y4O62)", "note": "No value in r²SCAN+rVV10. It relaxed to a structure nearer to the tetragonal phase."}], "agreement": {"margin": 0.2, "all methods": {"on_each_member's_sign": {"agree": 2, "disagree": 0}, "on_each_pair's_order": {"agree": 0, "disagree": 0, "too_close_to_tell": 1}}, "r²SCAN against r²SCAN+rVV10": {"on_each_member's_sign": {"agree": 2, "disagree": 0}, "on_each_pair's_order": {"agree": 0, "disagree": 0, "too_close_to_tell": 1}, "mean_difference": 0.85, "mean_absolute_difference_as_percent_of_the_mean_size": 3.4, "mean_absolute_difference_in_changes_between_members_as_percent_of_their_mean_size": null}, "PBEsol against r²SCAN+rVV10": {"on_each_member's_sign": {"agree": 2, "disagree": 0}, "on_each_pair's_order": {"agree": 0, "disagree": 0, "too_close_to_tell": 1}, "mean_difference": 1.3, "mean_absolute_difference_as_percent_of_the_mean_size": 5.2, "mean_absolute_difference_in_changes_between_members_as_percent_of_their_mean_size": null}, "LDA against r²SCAN+rVV10": {"on_each_member's_sign": {"agree": 2, "disagree": 0}, "on_each_pair's_order": {"agree": 0, "disagree": 0, "too_close_to_tell": 1}, "mean_difference": -0.3, "mean_absolute_difference_as_percent_of_the_mean_size": 1.2, "mean_absolute_difference_in_changes_between_members_as_percent_of_their_mean_size": null}}}, {"quantity": "the polar phase's e33, in C/m²", "methods_and_checks": ["DFT, for one domain at 0 K, from structures that the learned potential PET-MAD proposed. Each functional has its own relaxations. Signs are for an axis along the polarisation, as counted from the fluorite structure. This quantity wasn't checked against measurements in HfO2 or ZrO2."], "members": [{"member": "n = 0 (Zr32O64)", "r²SCAN+rVV10": -2.21, "r²SCAN": -1.94, "PBEsol": -2.08, "LDA": -2.4}, {"member": "n = 1 (Zr30Y2O63)", "r²SCAN+rVV10": -2.05, "r²SCAN": -1.71, "PBEsol": -1.9, "LDA": -2.36}, {"member": "n = 2 (Zr28Y4O62)", "note": "No value in r²SCAN+rVV10. It relaxed to a structure nearer to the tetragonal phase."}], "agreement": {"margin": 0.015, "all methods": {"on_each_member's_sign": {"agree": 2, "disagree": 0}, "on_each_pair's_order": {"agree": 1, "disagree": 0}}, "r²SCAN against r²SCAN+rVV10": {"on_each_member's_sign": {"agree": 2, "disagree": 0}, "on_each_pair's_order": {"agree": 1, "disagree": 0}, "mean_difference": 0.305, "mean_absolute_difference_as_percent_of_the_mean_size": 14.3, "mean_absolute_difference_in_changes_between_members_as_percent_of_their_mean_size": 43.7}, "PBEsol against r²SCAN+rVV10": {"on_each_member's_sign": {"agree": 2, "disagree": 0}, "on_each_pair's_order": {"agree": 1, "disagree": 0}, "mean_difference": 0.14, "mean_absolute_difference_as_percent_of_the_mean_size": 6.6, "mean_absolute_difference_in_changes_between_members_as_percent_of_their_mean_size": 12.5}, "LDA against r²SCAN+rVV10": {"on_each_member's_sign": {"agree": 2, "disagree": 0}, "on_each_pair's_order": {"agree": 1, "disagree": 0}, "mean_difference": -0.25, "mean_absolute_difference_as_percent_of_the_mean_size": 11.7, "mean_absolute_difference_in_changes_between_members_as_percent_of_their_mean_size": 75.0}}}, {"quantity": "the polar phase's d33 with its plane clamped, in pm/V", "methods_and_checks": ["DFT, for one domain at 0 K, from structures that the learned potential PET-MAD proposed. Each functional has its own relaxations. Signs are for an axis along the polarisation, as counted from the fluorite structure. This quantity wasn't checked against measurements in HfO2 or ZrO2."], "members": [{"member": "n = 0 (Zr32O64)", "r²SCAN+rVV10": -3.53, "r²SCAN": -3.79, "PBEsol": -3.43, "LDA": -3.14}, {"member": "n = 1 (Zr30Y2O63)", "r²SCAN+rVV10": -3.87, "r²SCAN": -4.0, "PBEsol": -3.66, "LDA": -3.46}, {"member": "n = 2 (Zr28Y4O62)", "note": "No value in r²SCAN+rVV10. It relaxed to a structure nearer to the tetragonal phase."}], "agreement": {"margin": 0.05, "all methods": {"on_each_member's_sign": {"agree": 2, "disagree": 0}, "on_each_pair's_order": {"agree": 1, "disagree": 0}}, "r²SCAN against r²SCAN+rVV10": {"on_each_member's_sign": {"agree": 2, "disagree": 0}, "on_each_pair's_order": {"agree": 1, "disagree": 0}, "mean_difference": -0.195, "mean_absolute_difference_as_percent_of_the_mean_size": 5.3, "mean_absolute_difference_in_changes_between_members_as_percent_of_their_mean_size": 38.2}, "PBEsol against r²SCAN+rVV10": {"on_each_member's_sign": {"agree": 2, "disagree": 0}, "on_each_pair's_order": {"agree": 1, "disagree": 0}, "mean_difference": 0.155, "mean_absolute_difference_as_percent_of_the_mean_size": 4.2, "mean_absolute_difference_in_changes_between_members_as_percent_of_their_mean_size": 32.4}, "LDA against r²SCAN+rVV10": {"on_each_member's_sign": {"agree": 2, "disagree": 0}, "on_each_pair's_order": {"agree": 1, "disagree": 0}, "mean_difference": 0.4, "mean_absolute_difference_as_percent_of_the_mean_size": 10.8, "mean_absolute_difference_in_changes_between_members_as_percent_of_their_mean_size": 5.9}}}, {"quantity": "the tetragonal phase's static permittivity normal to the film, with its fourfold axis at about 55° to the film's normal", "methods_and_checks": ["DFT, for one domain at 0 K, from structures that the learned potential PET-MAD proposed. Each functional has its own relaxations. Against measurements, the static permittivity of stress-free cells in r²SCAN+rVV10 had errors of −31 to +145% (8 values) in HfO2 and its alloys and −11 to +27% (6 values) in ZrO2 and its alloys."], "members": [{"member": "n = 0 (Zr32O64)", "r²SCAN+rVV10": 66.5, "r²SCAN": 67.0, "PBEsol": 71.1, "LDA": 49.6}, {"member": "n = 1 (Zr30Y2O63)", "note": "In r²SCAN the tetragonal cell has distorted with the cell's own period, and only 76% of the Hf and Zr that could have eight bonds keep them. That can halve its permittivity. The other methods are in a less distorted form.", "r²SCAN+rVV10": 43.3, "r²SCAN": 50.8, "PBEsol": 44.5, "LDA": 42.2}, {"member": "n = 2 (Zr28Y4O62)", "note": "In r²SCAN and PBEsol the tetragonal cell has distorted with the cell's own period, and only 62 to 76% of the Hf and Zr that could have eight bonds keep them. That can halve its permittivity. The other methods are in a less distorted form.", "r²SCAN+rVV10": 37.0, "r²SCAN": 38.8, "PBEsol": 42.8, "LDA": 34.5}], "agreement": {"margin": 0.5, "all methods": {"on_each_member's_sign": {"agree": 3, "disagree": 0}, "on_each_pair's_order": {"agree": 3, "disagree": 0}}, "r²SCAN against r²SCAN+rVV10": {"on_each_member's_sign": {"agree": 3, "disagree": 0}, "on_each_pair's_order": {"agree": 3, "disagree": 0}, "mean_difference": 3.27, "mean_absolute_difference_as_percent_of_the_mean_size": 6.7, "mean_absolute_difference_in_changes_between_members_as_percent_of_their_mean_size": 23.7}, "PBEsol against r²SCAN+rVV10": {"on_each_member's_sign": {"agree": 3, "disagree": 0}, "on_each_pair's_order": {"agree": 3, "disagree": 0}, "mean_difference": 3.87, "mean_absolute_difference_as_percent_of_the_mean_size": 7.9, "mean_absolute_difference_in_changes_between_members_as_percent_of_their_mean_size": 15.6}, "LDA against r²SCAN+rVV10": {"on_each_member's_sign": {"agree": 3, "disagree": 0}, "on_each_pair's_order": {"agree": 3, "disagree": 0}, "mean_difference": -6.83, "mean_absolute_difference_as_percent_of_the_mean_size": 14.0, "mean_absolute_difference_in_changes_between_members_as_percent_of_their_mean_size": 53.6}}}]}